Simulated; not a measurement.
{"formula": "Ge5Si11", "space_group": "Cm", "property": "surface energy and band edges", "of": {"face": "(0 0 1)", "terminations": ["half a plane of Ge, with Si at 0.65 Å beneath it as cut", "half a plane of Ge, with Ge at 0.17 Å and Ge at 0.72 Å beneath it as cut"]}, "method": {"name": "r²SCAN on a slab, with HSE06 for the band edges that are marked so", "program": "dft", "known_error": "In our tests on ten faces, ionisation energies were on average 0.4 eV off in HSE06 and 0.8 in r²SCAN, and up to 1.1 and 1.7 too low (MgO), and seven faces' affinities 0.3 and 0.4 eV off on average, and up to 0.9 and 1.2; the surface energy is untested."}, "notes": ["The band edges are the crystal's own, and leave out the face's states in the gap, which either side may hold.", "The cut leaves half of one plane on each side, and a face that ends in a whole plane can have very different values.", "The cut breaks 8.3 Ge–Si (2.39 to 2.41 Å), 2.8 Ge–Ge (2.42 to 2.44 Å) and 1.8 Si–Si (2.36 Å) bonds per nm², for the two new faces together.", "The slab's two sides differ, so its energy and stress are their means, and any pair of numbers is in the order of the terminations.", "The slab is bare and stoichiometric. A learned potential (PET-OMat) chose its cut and starting positions, from which r²SCAN relaxed it, with its middle held. A reconstruction may have been missed."], "caution": "Some of these results are doubtful; see the notes after them.", "values": {"mean_surface_energy_J_per_m2": 1.38, "ionisation_energy_eV": [4.85, 4.71], "electron_affinity_eV": [4.14, 3.99], "ionisation_energy_hse06_eV": [5.05, 4.86], "electron_affinity_hse06_eV": [4.0, 3.82], "empty_surface_states_below_conduction_bottom_eV": 0.58, "mean_tensile_surface_stress_averaged_over_directions_N_per_m": 1.3, "outer_atoms_move_out_from_slab_middle_A": [{"Ge": 0.19}, {"Ge": -0.19}]}, "structure": {"cell": {"a": 27.809, "b": 3.895, "c": 13.492, "beta": 113.83}, "sites": [["Ge", "2a", 0, 0, 0], ["Ge", "2a", 0.028, 0, 0.3565], ["Ge", "2a", 0.1241, 0, 0.4375], ["Ge", "2a", 0.4036, 0, 0.1725], ["Ge", "2a", 0.528, 0, 0.6073], ["Ge", "2a", 0.6534, 0, 0.0443], ["Ge", "2a", 0.7478, 0, 0.6263], ["Ge", "2a", 0.7795, 0, 0.4808], ["Ge", "2a", 0.8702, 0, 0.0582], ["Ge", "2a", 0.9038, 0, 0.9169], ["Si", "2a", 0.0295, 0, 0.8557], ["Si", "2a", 0.1222, 0, 0.9321], ["Si", "2a", 0.1537, 0, 0.7935], ["Si", "2a", 0.1549, 0, 0.2944], ["Si", "2a", 0.2475, 0, 0.3697], ["Si", "2a", 0.2467, 0, 0.8731], ["Si", "2a", 0.279, 0, 0.2312], ["Si", "2a", 0.2797, 0, 0.7366], ["Si", "2a", 0.372, 0, 0.3137], ["Si", "2a", 0.3721, 0, 0.8071], ["Si", "2a", 0.4039, 0, 0.6694], ["Si", "2a", 0.497, 0, 0.7498], ["Si", "2a", 0.4976, 0, 0.2463], ["Si", "2a", 0.5304, 0, 0.1109], ["Si", "2a", 0.623, 0, 0.1881], ["Si", "2a", 0.6228, 0, 0.6863], ["Si", "2a", 0.6539, 0, 0.5482], ["Si", "2a", 0.7482, 0, 0.1236], ["Si", "2a", 0.7762, 0, 0.9805], ["Si", "2a", 0.8741, 0, 0.5619], ["Si", "2a", 0.9033, 0, 0.4206], ["Si", "2a", 0.9959, 0, 0.4966]], "relaxed_in": "r²SCAN", "starting_structure": "a calculated one from the Open Quantum Materials Database", "slab": {"atoms": 128, "thickness_A": 24.7, "surface_cell": {"a": 7.79, "b": 14.04, "gamma": 82.0}}}, "ground_state": {"method": "r²SCAN", "program": "dft", "energy_above_hull_meV_per_atom": 7, "magnetic_order": "none"}, "notes_on_the_results": {"notes": ["Relaxing forms new Si–Si bonds of 2.35 Å in place of severed ones.", "It moves Ge atoms by up to 2.4 Å, so the values are of a face that has rearranged, and may no longer end as it was cut.", "The slab has a gap of at most 0.2 eV, because its faces have states of their own or charge passes between them. Moments or a larger reconstruction could widen the gap and lower the energy.", "Another cut of this face gives 1.39 J/m², as the mean of its two sides.", "The remaining notes are on the crystal's structure and ground state.", "At its size, the gap in r²SCAN is typically 20 to 40% too narrow, by our tests, and can be under half the real one."]}, "run_times": {"this_property": ["The learned potential PET-OMat, first guess at the structure, which DFT may not use (32 atoms): 10 s on 4 vCPUs (Intel Xeon).", "The learned potential PET-OMat, screening and relaxations of candidate slabs, 4 runs: from 53 s (at most 128 atoms, 1 face) to 8.1 min (at most 128 atoms, 14 faces) on 16 vCPUs, summing to 13 min.", "r²SCAN single point, 35 runs: from 10 s (32 atoms, 12 k-points, cell with vacuum) to 10 min (128 atoms, 28 k-points, cell with vacuum) on 16 vCPUs, summing to 85 min.", "r²SCAN single point (32 atoms, 10 k-points, cell with vacuum): 36 s on 4 vCPUs (Intel Xeon).", "r²SCAN relaxation in a fixed cell, 14 runs (cell with vacuum): from 41 s (32 atoms, 12 k-points, 18 steps) to 11 min (192 atoms, 9 k-points, 7 steps) on 16 vCPUs, summing to 47 min.", "r²SCAN single point with band energies, 7 runs: from 15 s (32 atoms, 40 k-points, bands at 1 k-point) to 5.7 min (128 atoms, 8 k-points, bands at 17 k-points, cell with vacuum) on 16 vCPUs, summing to 17 min.", "HSE06 single point with band energies (32 atoms, 20 k-points, bands at 3 k-points): 80 s on 32 vCPUs (Intel Xeon).", "HSE06 single point, 6 runs (cell with vacuum): from 2.1 min (32 atoms, 10 k-points) to 21 min (128 atoms, 4 k-points) on 16 vCPUs, summing to 34 min.", "Together these used 53 vCPU-hours.", "These runs were for 6 cuts of its faces together."]}}